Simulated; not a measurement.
{"formula": "Tl3Fe2Cl9", "space_group": "P-3m1", "property": "band gap", "method": {"name": "HSE06, without phonons or spin–orbit coupling, but for the values that name the coupling", "program": "dft", "known_error": "In our tests on 44 magnetic insulators of 3d metals, HSE06 missed the measured gap, mostly an edge of absorption, by 0.7 eV on average, and was usually too wide."}, "notes": ["Excitations within a partly filled d shell can absorb light far below this gap.", "That is with the moments along c, and is only an estimate, since a magnet's band edges may be other states in the two methods.", "The remaining notes are on the crystal's structure and ground state.", "r²SCAN+U+rVV10 can choose the wrong magnetic order, or give one to a crystal that really has none."], "caution": "The crystal's structure or ground state is in some doubt; see the notes after the results.", "structure": {"cell": {"a": 6.851, "c": 8.466}, "sites": [["Tl", "1a", 0, 0, 0], ["Tl", "2d", "1/3", "2/3", 0.3464], ["Fe", "2d", "1/3", "2/3", 0.8159], ["Cl", "3e", 0.5, 0, 0], ["Cl", "6i", 0.1693, 0.8307, 0.6752]], "relaxed_in": "r²SCAN+U+rVV10 (U = 2.5 eV on Fe)", "starting_structure": "a calculated one from the Alexandria database"}, "values": {"band_gap_eV": 2.74, "gap_type": "indirect", "valence_top_at": "L", "conduction_bottom_at": "Γ", "least_direct_gap_eV": 2.81, "least_direct_gap_at": "L", "band_gap_with_spin_orbit_eV": 2.72, "sizes_of_the_largest_moments_within_atomic_spheres_μB": {"Fe": 4.01, "Cl": 0.14}}, "ground_state": {"method": "r²SCAN+U+rVV10", "program": "dft", "energy_above_hull_meV_per_atom": 0, "band_gap_eV": 2.15, "band_gap_with_spin_orbit_eV": 2.13, "magnetic_order": "antiferromagnetic"}, "notes_on_the_results": {"notes": ["The gap with spin–orbit coupling is HSE06's, less the 0.02 eV that the coupling takes from the gap in r²SCAN+U+rVV10 on this structure.", "The remaining notes are on the crystal's structure and ground state.", "The crystal's strongest bonds, judged by their lengths, formed layers before its relaxation, and now form a three-dimensional network."]}, "run_times": {"this_property": ["HSE06 single point with band energies (14 atoms, 18 k-points, bands at 2 k-points, spin-polarised): 32 s on 16 vCPUs (AMD EPYC)."]}}